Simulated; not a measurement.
{"subject": "a clean grain boundary", "material": "Au (fcc)", "boundary": "Σ3 (441)/(225)[1-10] asymmetric tilt boundary", "method": "Plane-wave PAW DFT in our DFT code, at 0 K, without vibrations or spin–orbit coupling. The cell is a periodic bicrystal of 76 atoms, with two equivalent boundaries about 14 Å apart. r²SCAN relaxed its atoms (to 0.01 eV/Å, from a shaken start in place of the program's test for saddles) and its third vector, with the other two held at r²SCAN's bulk lattice. The boundary's energy is the bicrystal's excess over the perfect crystal, on the same k-points in the plane. The work of separation is the energy to part one boundary into two faces in the same repeat, so it has no plastic work and no larger reconstruction. The faces are as the cut leaves them, and may keep part of the boundary. r²SCAN relaxed the faces on a coarser mesh, and their energy is on the bicrystal's. The values in PBEsol and RPBE are single points on r²SCAN's structures, scaled evenly to each method's own bulk volume. The bicrystal's mesh has 96 k-points, a Gaussian smearing of 0.15 eV is extrapolated to none, and the smooth cutoff's middle is 450 eV in r²SCAN, 450 eV in PBEsol and 450 eV in RPBE. The search for lower electronic states was on for these energies.", "search": "Potentials only proposed the structures. 1,385 trials, many with annealing, varied the grains' slide and the boundary's number of atoms, in repeats of up to 2 coincidence cells. Most ran on the learned potential NEP89, and the learned potential PET-MAD ranked the best. The first two searches, which were independent, ended on the same energy. r²SCAN relaxed 3 candidates, and this is the lowest that ended soundly, or the simplest within 0.003 J/m² plus 0.7% of it. The cut is the weakest that the potential found among 57 flat and wavy ones, with the two weakest compared in r²SCAN.", "lab_check": "This sort missed its lab check, of clean boundaries in metals. The median of three of our higher-energy boundaries stood for a polycrystal. The energies were measured hot, and ours are at 0 K. Works of separation are unchecked.", "our_tests": "These are of samples from all our crystals. Of 62 boundaries searched again, about three times as long and from other seeds, 4 fell by 3 to 5% in energy and no other by over 1%. In 30, grains 1.7 times as thick changed the energy by 1.3% on average (at most 6.5%), and the excess volume by 0.03 Å (10% of its mean). Relaxing 13 again, with no symmetry and the program's own tolerances and test for saddles, left 12 within 0.5%, while one grain of the other transformed. On six, VASP's r²SCAN was within 3% of our DFT code's in the work of separation, and in the energy within 4%, or 0.003 J/m² for a twin of 0.02.", "doubts": ["Some of these results are doubtful; see the notes after them."], "geometry": {"disorientation_deg": 60.0, "lower_grain's_directions": {"x": "[1-10]", "y": "[11-8]"}, "r²SCAN_lattice_constants_A": [4.124, 4.124, 4.124], "in_series": ["the misorientation of the (111) twin, on other planes through [1-10], at 25.2° (the plane's inclination to (111))"]}, "boundary_energy_J_m2": {"r²SCAN": 0.153, "PBEsol": 0.209, "RPBE": 0.126}, "work_of_separation_J_m2": {"r²SCAN": 1.89, "PBEsol": 2.14, "RPBE": 1.13}, "agreement": "The methods agree on the sign of the boundary's energy, and span 54% of r²SCAN's value. The methods agree on the sign of the work of separation, and span 53% of r²SCAN's value.", "r²SCAN_plain_faces": {"about": "r²SCAN relaxed the perfect crystal's slab, 14 Å thick or more and in its smallest repeat, at the flat cut on this plane that the potential found weakest. Where the grains' planes differ, it's the mean of their two slabs. The work to those faces is the work of that cleaving less the boundary's energy.", "work_of_cleaving_the_perfect_crystal_J_m2": 2.08, "work_of_separation_to_those_faces_J_m2": 1.93}, "r²SCAN_form": {"about": "A bond joins atoms within 3.52 Å. An atom is disturbed if its nearest shells, of twelve or more atoms, lie, as a root mean square, over a tenth of the shortest bond from their places in either grain. A hole's radius is the distance from its middle to the nearest nucleus. Counts are for one boundary.", "excess_volume_A3_per_A2": 0.15, "repeat_in_coincidence_cells": 1, "repeat's_area_A2": 48.9, "the_boundary's_plane_is": "no mirror or glide plane", "disturbed_atoms_per_nm2": 22.5, "net_bonds_missing_per_nm2": 8.2, "bonds_cut_in_separation_per_nm2": 40.9, "shortest_distances_A": {"bicrystal": {"Au–Au": 2.79}, "bulk": {"Au–Au": 2.92}}, "roomiest_hole's_radius_A": {"bicrystal": 2.21, "bulk": 2.06}}, "r²SCAN_sites": {"about": "The 12 most disturbed of the boundary's unlike sites, and then the bulk's.", "columns": ["element", "height_over_the_boundary_A", "in_each_repeat", "bonds", "shortest_bond_A", "mean_bond_A", "voronoi_volume_A3", "bader_charge_e"], "rows": [["Au", 0.75, 1, 12, 2.86, 2.92, 17.6, -0.01], ["Au", 1.8, 1, 12, 2.84, 2.91, 17.5, -0.01], ["Au", -0.3, 1, 12, 2.88, 2.92, 17.5, 0.0], ["Au", -1.34, 1, 12, 2.86, 2.92, 17.5, -0.01], ["Au", 1.15, 1, 11, 2.82, 2.94, 18.9, 0.0], ["Au", -2.38, 1, 11, 2.82, 2.88, 17.5, -0.02], ["Au", 0.09, 1, 11, 2.79, 2.9, 17.9, 0.0], ["Au", -1.32, 1, 11, 2.85, 2.96, 19.4, 0.01], ["Au", 2.86, 1, 11, 2.79, 2.88, 17.8, -0.01], ["Au", -0.04, 1, 10, 2.82, 2.91, 19.2, 0.0], ["Au", -3.26, 1, 11, 2.83, 2.91, 18.1, -0.01], ["Au", -2.7, 1, 12, 2.81, 2.95, 18.0, 0.01], ["Au", "bulk", null, 12, 2.92, 2.92, 17.5, 0.0]]}, "r²SCAN_other_forms": [{"repeat_in_coincidence_cells": 1, "boundary_energy_J_m2": 0.218, "excess_volume_A3_per_A2": 0.13}], "r²SCAN_structure": {"about": "The relaxed bicrystal, in Cartesian Å. One boundary lies at z = 13.79, and the other at about 1.", "cell": [[2.916, 0.0, 0.0], [0.0, 16.754, 0.0], [0.0, 2.846, 27.585]], "atoms": ["Au 0.00 8.78 0.05", "Au 1.46 3.86 0.10", "Au 0.00 15.65 0.44", "Au 0.00 11.44 1.11", "Au 0.00 6.22 1.23", "Au 1.46 1.16 1.49", "Au 1.46 13.74 2.21", "Au 1.46 9.41 2.52", "Au 0.00 3.42 2.54", "Au 0.00 16.04 3.27", "Au 1.46 5.65 3.58", "Au 0.00 11.83 3.89", "Au 1.46 1.59 4.34", "Au 0.00 7.91 4.46", "Au 1.46 14.18 5.01", "Au 0.00 3.88 5.41", "Au 1.46 10.08 5.62", "Au 0.00 16.51 6.09", "Au 1.46 6.18 6.42", "Au 0.00 12.34 6.74", "Au 1.46 2.08 7.17", "Au 0.00 8.38 7.49", "Au 1.46 14.68 7.82", "Au 0.00 4.41 8.25", "Au 1.46 10.58 8.57", "Au 0.00 17.00 8.90", "Au 1.46 6.68 9.37", "Au 0.00 12.88 9.58", "Au 1.46 2.58 9.98", "Au 0.00 8.84 10.53", "Au 1.46 15.16 10.65", "Au 0.00 4.92 11.10", "Au 1.46 11.10 11.41", "Au 0.00 17.46 11.71", "Au 0.00 13.34 12.45", "Au 1.46 7.35 12.47", "Au 1.46 3.01 12.78", "Au 1.46 15.60 13.50", "Au 0.00 10.54 13.76", "Au 0.00 5.31 13.88", "Au 0.00 17.86 14.54", "Au 1.46 12.89 14.89", "Au 0.00 7.97 14.94", "Au 1.46 3.36 15.59", "Au 0.00 15.19 15.96", "Au 1.46 10.27 16.19", "Au 0.00 5.59 16.66", "Au 1.46 17.47 17.02", "Au 0.00 12.58 17.35", "Au 1.46 7.82 17.60", "Au 0.00 3.00 18.09", "Au 1.46 14.87 18.44", "Au 0.00 10.06 18.73", "Au 1.46 5.28 19.16", "Au 0.00 17.17 19.51", "Au 1.46 12.32 19.86", "Au 0.00 7.55 20.17", "Au 1.46 2.71 20.58", "Au 0.00 14.60 20.93", "Au 1.46 9.80 21.29", "Au 0.00 5.00 21.64", "Au 1.46 16.89 22.00", "Au 0.00 12.04 22.40", "Au 1.46 7.28 22.71", "Au 0.00 2.43 23.07", "Au 1.46 14.32 23.42", "Au 0.00 9.54 23.84", "Au 1.46 4.73 24.13", "Au 0.00 16.60 24.48", "Au 1.46 11.78 24.97", "Au 0.00 7.02 25.22", "Au 1.46 18.88 25.55", "Au 0.00 14.01 25.92", "Au 1.46 9.33 26.38", "Au 0.00 4.41 26.61", "Au 1.46 16.24 26.98"]}, "notes_on_the_results": {"doubts": ["So small an energy is sensitive to the k-points. "]}, "run_times": ["search for the boundary's low forms, on the learned potential NEP89 (in LAMMPS) and the learned potential PET-MAD, 2 runs: 386 to 409 s each on 16 vCPUs (AMD EPYC, Intel Xeon).", "r²SCAN relaxation of the bulk, in our DFT code (1 atoms): 11 s on 16 vCPUs (AMD EPYC).", "r²SCAN relaxation of one form of the boundary, with single points of it and of the perfect crystal, in our DFT code, 3 runs (76 to 78 atoms): 23 to 30 s each on one H100.", "r²SCAN single points of the bicrystal and the perfect crystal, in our DFT code (76 atoms): 99 s on one H100.", "search for the weakest cut, on the learned potential PET-MAD (76 atoms): 59 s on 16 vCPUs (Intel Xeon).", "r²SCAN relaxation and single point of the cleaved cell, in our DFT code, 2 runs (76 atoms): 39 s each on one H100.", "PBEsol relaxation of the bulk, in our DFT code (1 atoms): 11 s on 16 vCPUs (AMD EPYC).", "PBEsol single points of the bicrystal and the perfect crystal, in our DFT code (76 atoms): 1,647 s on 16 vCPUs (AMD EPYC).", "PBEsol single point of the cleaved cell, in our DFT code, in which at least one calculation stopped for want of memory: 617 s on 16 vCPUs (Intel Xeon).", "PBEsol single point of the cleaved cell, in our DFT code (76 atoms): 24 s on one H100.", "RPBE relaxation of the bulk, in our DFT code (1 atoms): 11 s on 16 vCPUs (AMD EPYC).", "RPBE single points of the bicrystal and the perfect crystal, in our DFT code, in which at least one calculation stopped for want of memory: 526 s on 16 vCPUs (Intel Xeon).", "RPBE single points of the bicrystal and the perfect crystal, in our DFT code (76 atoms): 57 s on one H100.", "RPBE single point of the cleaved cell, in our DFT code (76 atoms): 445 s on 16 vCPUs (Intel Xeon).", "r²SCAN single points of the bicrystal and the perfect crystal, in our DFT code (39 atoms): 4,233 s on 16 vCPUs (Intel Xeon).", "search for the perfect crystal's weakest flat cut, on the learned potential PET-MAD (39 atoms): 27 s on 8 vCPUs (AMD EPYC).", "r²SCAN relaxation and single point of the cleaved cell, in our DFT code, 2 runs (39 atoms): 634 to 1,708 s each on 16 vCPUs (Intel Xeon)."]}